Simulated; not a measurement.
{"formula": "ThFe2SiC", "space_group": "Cmcm", "property": "Bader charges", "method": {"name": "r²SCAN, with Bader's analysis of the density", "program": "our DFT code", "known_error": "In our tests on over 100 crystals, our DFT code's and VASP's mean charges of an element differed by 0.01 e in the median, and by about 0.3 e at most, in perchlorates, where our DFT code's match a calculation with all the electrons."}, "notes": ["A Bader charge is not an oxidation state: in a salt it's usually smaller, and in an alloy it also counts how the atoms share the space.", "Our own script averages the atoms' charges, and gives any maximum of the density on a bond between two like atoms of a non-metal or metalloid to those atoms.", "Electrons between the atoms, as in an electride, count as an atom's unless the density has a maximum there.", "The values leave out spin–orbit coupling.", "The remaining notes are on the crystal's structure and ground state.", "r²SCAN can give a metal moments that are too large, or that the real one lacks, and can choose the wrong order."], "values": {"mean_charges_e": {"Th": 2.0, "Fe": 0.24, "Si": -0.82, "C": -1.65}, "mean_basin_volumes_Å3": {"Th": 19.5, "Fe": 12.4, "Si": 17.3, "C": 12.9}}, "structure": {"cell": {"a": 3.766, "b": 10.986, "c": 7.194}, "sites": [["Th", "4c", 0, 0.4533, 0.25], ["Fe", "8f", 0, 0.1679, 0.0557], ["Si", "4c", 0, 0.7306, 0.25], ["C", "4a", 0, 0, 0]], "relaxed_in": "r²SCAN", "starting_structure": "a calculated one from the Materials Project"}, "ground_state": {"method": "r²SCAN", "program": "our DFT code", "energy_above_hull_meV_per_atom": 0, "magnetic_order": "antiferromagnetic"}, "run_times": {"this_property": ["Our DFT code, r²SCAN single point with Bader charges (20 atoms, 300 k-points, spin-polarised): 61 s on 16 vCPUs (AMD EPYC)."]}}